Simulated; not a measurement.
{"formula": "Al8SbAs7", "space_group": "F-43m", "property": "a dopant's or impurity's charge states, levels and formation energy", "of": {"defect": "S on As's site", "site": ["As", "24g", 0.5005, 0.25, 0.25]}, "series": ["Guests on As's site in Al8SbAs7 (F-43m)", "S on As's site in different crystals"], "results": {"r²SCAN": {"method": {"name": "r²SCAN supercell at one k-point, searched from several starting structures in PBEsol, corrected for its size, and set against HSE06's band edges, with the energies of the states that are stable or nearly so from a larger supercell of 128 atoms at four k-points", "program": "VASP 6.6.1 for the supercells and the alignment of the band edges, and our DFT code for the host's permittivities, gap in HSE06 and competing phases, with our own scripts for the search, the relaxations and the size correction", "known_error": "As it's run here, 16 levels of single donors were 0.12 eV from measured ones on average, or 39% of their mean depth. It gave no value for 4 more, which may be the harder ones. The tests of the method as it's run here weren't blind: the calculation, and our rules for which values count, were refined after results on those cases had been seen, though nothing was fitted to them. With earlier builds and no larger supercell, a blind test missed our pass mark on 20 donors, whose depths were 0.15 eV from measured ones on average (75% of the mean depth). Formation energies were checked only for 8 interstitial 3d metals in Si, and were 0.43 eV (16%) from measured ones on average, and mostly too low.", "formation_energies": "They are VASP's, all lowered by 0.05 eV, which is our DFT code's difference from it on single points at a charge of +1, each with its own elements. That is because VASP's PAW files here are lighter."}, "values": {"host_band_gap_in_HSE06_eV": 1.65, "stable_charges": [1, 0], "transition_levels": [{"charges": "+1/0", "rests_on": "a hydrogen-like model with r²SCAN's band mass", "above_valence_band_eV": 1.62, "below_conduction_band_eV": 0.03, "kind": "shallow donor"}], "formation_energy_with_fermi_level_at_valence_band_top_eV": {"+1": -0.52, "0": 1.1, "-1": 3.04}, "formation_energy_with_fermi_level_in_mid_gap_eV": 0.31, "growth_for_these_energies": {"favours_the_defect": "most", "chemical_potentials_from_elements_at_0_K_eV": {"S": -2.07, "As": -1.25}, "in_equilibrium_with": ["the phases into which the crystal would decompose, in its place", "elemental Al", "solid AlAs from the Materials Project", "solid Al₂S₃ from the Materials Project"]}}, "bader_charges": {"method": "Bader's partition of r²SCAN's density in our DFT code, on VASP's structures and spins, in units of e. They are usually much smaller than formal charges.", "by_the_cell's_charge": {"+1": {"guest": -1.66, "atom_that_it_replaces": -2.09, "nearest_neighbours": [{"element": "Al", "count": 4, "mean_charge": 2.09, "in_the_perfect_crystal": 2.08}]}}}, "second_code": {"method": "Our DFT code repeated the stable states in r²SCAN as single points on VASP's structures and spins, with its own PAW files and its own energies of the elements. It then searched each for a lower electronic state, with the spin free and the atoms held. The structures, the band edges, any change in a larger supercell and any hydrogen-like estimate are taken from the first calculation, so those aren't checked.", "formation_energy_from_the_elements_in_mid_gap": {"VASP_eV": -0.47, "dft_eV": -0.52, "difference_as_percent": -11.2}, "search_by_charge": {"+1": "It found no state more than 0.05 eV lower."}}}, "HSE06": {"method": {"name": "HSE06 supercell at one k-point, with the atoms relaxed from where r²SCAN left them after a search in PBEsol, and corrected for its size, with r²SCAN's changes of energy in a larger supercell of 128 atoms at four k-points", "program": "Our DFT code, after the semilocal runs in VASP 6.6.1, with our own scripts for the search, the relaxations and the size correction", "known_error": "As it's run here, 19 levels of single donors were 0.10 eV from measured ones on average, or 32% of their mean depth. It gave no value for 1 more, which may be the harder ones. The tests of the method as it's run here weren't blind: the calculation, and our rules for which values count, were refined after results on those cases had been seen, though nothing was fitted to them. With an earlier build of VASP, no larger supercell and the atoms held, a blind test missed our pass mark on 20 donors, whose depths were 0.13 eV from measured ones on average (59% of the mean depth)."}, "values": {"host_band_gap_eV": 1.66, "stable_charges": [1, 0], "transition_levels": [{"charges": "+1/0", "rests_on": "a hydrogen-like model with r²SCAN's band mass", "above_valence_band_eV": 1.63, "below_conduction_band_eV": 0.03, "kind": "shallow donor"}]}}, "DD-RSH-CAM": {"method": {"name": "DD-RSH-CAM supercell at one k-point, with the atoms relaxed from where r²SCAN left them after a search in PBEsol, and corrected for its size, with r²SCAN's changes of energy in a larger supercell of 128 atoms at four k-points", "program": "Our DFT code, after the semilocal runs in VASP 6.6.1, with our own scripts for the search, the relaxations and the size correction", "known_error": "As it's run here, 20 levels of single donors were 0.15 eV from measured ones on average, or 50% of their mean depth, and mostly too deep. The tests of the method as it's run here weren't blind: the calculation, and our rules for which values count, were refined after results on those cases had been seen, though nothing was fitted to them. With an earlier build of VASP, no larger supercell and the atoms held, a blind test missed our pass mark on 17 donors, whose depths were 0.19 eV from measured ones on average (79% of the mean depth)."}, "values": {"host_band_gap_eV": 1.78, "stable_charges": [1, 0], "transition_levels": [{"charges": "+1/0", "rests_on": "a hydrogen-like model with r²SCAN's band mass", "above_valence_band_eV": 1.75, "below_conduction_band_eV": 0.03, "kind": "shallow donor"}]}}}, "agreement": "The functionals r²SCAN, HSE06 and DD-RSH-CAM agree that this defect can turn positive (a donor level), and that it is stable at a charge of +1 and 0. A level counts here however deep it is, and needn't dope the crystal. The one level that can be compared is (+1/0): r²SCAN, HSE06 and DD-RSH-CAM make it shallow by the same hydrogen-like model, and differ by under 1% of the gap. These results aren't independent: the hybrids start from r²SCAN's structures and spins, or from each other's, and try no other charge, and r²SCAN takes HSE06's band edges.", "formation_energy_from_the_elements_in_mid_gap": {"about": "The guest comes from its element at 0 K, and any atom that it replaces returns to its own, so no compound limits their chemical potentials. The Fermi level is in the middle of HSE06's gap, and each method has its own lowest charge there. The elements have r²SCAN's structures and magnetic orders in each method, but for weak moments and moves worth under 0.05 eV, and any change that r²SCAN found in a larger supercell is added in each. Unless it's noted otherwise, the r²SCAN and rev-vdW-DF2 values are VASP's, shifted by our DFT code's difference from it on single points in r²SCAN. The HSE06 value comes from the same code and supercells as its levels, with no dispersion forces. The rev-vdW-DF2 value comes from single points in VASP on r²SCAN's structures and spins, at each charge within 0.5 eV of the lowest in r²SCAN. HSE06's and rev-vdW-DF2's formation energies haven't been checked against measurements.", "r²SCAN": {"program": "VASP, shifted towards our DFT code", "charge": 1, "energy_eV": -0.52}, "HSE06": {"program": "our DFT code", "charge": 1, "energy_eV": -0.45, "by_charge_with_fermi_level_at_valence_band_top_eV": {"+1": -1.28}}, "rev-vdW-DF2": {"program": "VASP, shifted towards our DFT code", "charge": 1, "energy_eV": -0.62}, "agreement": {"on_the_sign": "they agree", "spread_eV": 0.17, "spread_as_percent_of_the_mean_size": 32}}, "explaining_quantities": {"about": "These are for the first supercell, and the charges that came out stable, except those whose energy is only an estimate. Each functional relaxes from the last one's structure, and stops once it's predicted to gain under 8 meV more (16 in r²SCAN, after its first step), so distances may be a few hundredths of an Å off its own minimum, or still the last one's. One k-point can split bonds that should be equal, by as much as 6% for a soft centre in a narrow gap, and so a splitting of that size doesn't show a real distortion. A guest's move off its site may be false too. Orbitals are Kohn–Sham ones at the supercell's one k-point, which misses the band edges, and count from that functional's own valence-band top with no correction for the cell's charge, so they aren't transition levels. The nearest atoms needn't all be bonded.", "host_band_edges_on_r²SCAN's_structure_with_the_mean_potentials_aligned": {"r²SCAN": {"valence_band_top_eV": 0.0, "conduction_band_bottom_eV": 1.37}, "HSE06": {"valence_band_top_eV": -0.25, "conduction_band_bottom_eV": 1.4}}, "host_static_permittivity_in_r²SCAN_principal_values": [10.5, 10.5, 10.5], "r²SCAN": {"moments_and_shares": "within VASP's atomic spheres", "nearest_atoms_of_the_replaced_atom_Å": {"Al": [2.46, 2.46, 2.48, 2.48]}, "by_charge": {"+1": {"no_atom_moved_in_this_functional": true, "nearest_atoms_Å": {"Al": [2.45, 2.45, 2.49, 2.51]}, "guest_off_its_site_Å": 0.01, "largest_move_of_a_host_atom_Å": 0.03, "the_cell's_moment_μB": 0, "highest_filled_orbital": {"eV": -0.19, "percent_on_the_guest": 0}, "lowest_empty_orbital": {"eV": 1.75, "percent_on_the_guest": 4}}}}, "HSE06": {"moments_and_shares": "Hirshfeld's and Voronoi's, in our DFT code", "nearest_atoms_of_the_replaced_atom_Å": {"Al": [2.46, 2.46, 2.49, 2.49]}, "by_charge": {"+1": {"nearest_atoms_Å": {"Al": [2.45, 2.46, 2.51, 2.52]}, "guest_off_its_site_Å": 0.01, "largest_move_of_a_host_atom_Å": 0.03, "the_cell's_moment_μB": 0, "highest_filled_orbital": {"eV": -0.2, "percent_on_the_guest": 0}, "lowest_empty_orbital": {"eV": 2.06, "percent_on_the_guest": 3}}}}, "DD-RSH-CAM": {"moments_and_shares": "Hirshfeld's and Voronoi's, in our DFT code", "nearest_atoms_of_the_replaced_atom_Å": {"Al": [2.46, 2.46, 2.49, 2.49]}, "by_charge": {"+1": {"nearest_atoms_Å": {"Al": [2.45, 2.45, 2.5, 2.51]}, "guest_off_its_site_Å": 0.01, "largest_move_of_a_host_atom_Å": 0.03, "the_cell's_moment_μB": 0, "highest_filled_orbital": {"eV": -0.21, "percent_on_the_guest": 0}, "lowest_empty_orbital": {"eV": 2.17, "percent_on_the_guest": 3}}}}}, "structure": {"host": {"relaxed_in": "r²SCAN", "relaxed_by": "our DFT code", "cell": {"a": 11.485}, "sites": [["Al", "16e", 0.13, 0.13, 0.13], ["Al", "16e", 0.6246, 0.6246, 0.6246], ["Sb", "4a", 0, 0, 0], ["As", "4b", 0.5, 0.5, 0.5], ["As", "24g", 0.5005, 0.25, 0.25]], "starting_structure": "an ordered model of a disordered alloy, made by putting other elements into a structure from the Materials Project or the Crystallography Open Database and relaxing it with the learned potential PET-OMat"}, "defect_in_r²SCAN": {"supercell_vectors_Å": [[0.0, 11.485, 0.0], [-11.485, 0.0, 0.0], [0.0, 0.0, 11.485]], "the_16_nearest_atoms_from_the_guest_by_charge_Å": {"+1": [["Al", -1.49, -1.37, 1.37], ["Al", -1.48, 1.38, -1.38], ["Al", 1.44, -1.43, -1.45], ["Al", 1.45, 1.46, 1.45], ["As", 2.86, -2.84, 0.01], ["As", -0.01, -2.85, -2.86], ["Sb", 0.03, -2.85, 2.86], ["As", -2.85, -2.86, -0.01], ["As", 2.86, -0.01, 2.85], ["As", -2.85, 2.86, 0.01], ["As", -2.85, -0.01, -2.86], ["As", -2.85, 0.01, 2.86], ["As", -0.01, 2.86, 2.86], ["As", 2.86, 0.02, -2.85], ["As", 2.87, 2.86, -0.02], ["Sb", 0.03, 2.86, -2.86]]}}}, "notes": {"on all the methods": ["Charges from +1 to −1 were calculated, in a supercell of 64 atoms whose images lie 11.5 Å apart. There, at one mean-value k-point, away from Γ, VASP relaxed 39 defect structures with PBEsol, and then, with r²SCAN, the best at each charge that the defect held. A relaxation stops, often at its first step in the second functional, once it is predicted to gain under 4 meV more in the first or 8 meV in the second (16 after its first step), and that gain is counted. One that runs out of steps may have up to 50 meV left. The size correction (after Kumagai and Oba) uses a static permittivity of 10.5. Of the structures in PBEsol, 16 began from random distortions on the reported site, at charges of +1 and −1, and one of these came to no usable end. Where PBEsol left other forms near the best there, the lowest few were relaxed in r²SCAN too. Last, one in PBEsol began from the best structure of a nearby charge. That stage found no clearly lower state that is counted. Each of two sites of As had its own search through the charges. The numbers here are for the site As2, on which the defect costs least in r²SCAN, to within 0.05 eV, at a charge of +1.", "The levels on the other site are only for information, and are from r²SCAN's energies in the first supercell, counted from HSE06's valence-band top. On As1 it costs 0.11 eV more in mid-gap, and has (+1/0) shallow, about 0.034 eV from the conduction-band bottom by a hydrogen-like model.", "Only the nearest neighbours are listed, so longer bonds may be left out.", "An element's sites are numbered in the order in which the structure lists them.", "Every value leaves out spin–orbit coupling, which in r²SCAN narrows the host's gap by 0.13 eV (9%).", "The host was relaxed with its symmetry kept. On a coarser k-mesh that both codes took, VASP's gap with the supercell's PAW files differs from our DFT code's in HSE06 by +0.020 eV (+1.2%), and in DD-RSH-CAM by +0.085 eV (+4.8%). The conduction-band bottom is set by our DFT code's gap, so depths below it from VASP's cells would change by as much against VASP's own.", "DD-RSH-CAM's share of exact exchange comes from the electronic permittivity in r²SCAN, and wasn't made self-consistent. Fitted to the screening in the random-phase approximation on r²SCAN's bands, its inverse range is 1.18 Å⁻¹.", "The search can still miss a lower structure. In 91 settled defects of a random sample, twelve further random starting structures at each charge that they held lowered the least energy at some Fermi level by over 0.1 eV in 11, in r²SCAN's first supercell. The median of those falls was 0.4 eV (17% of the gap), and the largest 1.9 eV. Counting unstable charges too, 27 of 424 states fell by over 0.1 eV. This record's values include no such further random structures.", "To scale any error here, 0.1 eV is 6% of this crystal's gap in HSE06. The tests and other runs of ours that the methods' notes cite mostly used earlier builds of the programs."], "on r²SCAN": ["Aligned by the mean electrostatic potential, HSE06's valence-band top lies 0.25 eV below r²SCAN's, and its conduction-band bottom 0.03 eV above r²SCAN's, whose gap is 1.37 eV with the supercell's settings. Unless it is said below, a deep level stays put while those edges move, so its depth changes by that edge's shift.", "With r²SCAN, VASP also relaxed the states that are stable or nearly so in a larger supercell, of 128 atoms whose images lie 16.2 Å apart, and corrected them likewise. That changed their energies by +0.02 eV at +1 and +0.02 eV at −1. In that cell they and the perfect crystal were last relaxed with four k-points in place of one, which by itself changed their energies by up to 0.01 eV. The results include those changes, while the structures are the first cell's. Any other charge takes the change of the nearest one that was repeated. Counting from the valence-band top, the first cell alone gave (+1/0) shallow, about 0.034 eV from the conduction-band bottom by a hydrogen-like model.", "The level (+1/0) is shallow: no deeper state of its electron was found by a search that began in PBEsol, and a hydrogen-like model with a calculated band mass of 0.28 free-electron masses binds it by roughly 0.034 eV. No negative state was found to be stable in the gap (though the crossing (+1/−1) lies only 0.13 eV inside the conduction band).", "At a charge of +1, it has 4 Al at 2.45 to 2.51 Å, where As had 4 Al at 2.46 to 2.49 Å.", "At a charge of −1 it or the atoms near it can rearrange, but the best such structure that was found misses being stable by 0.29 eV where it comes nearest: it has 4 Al at 2.33 to 2.69 Å, where As had 4 Al at 2.46 to 2.49 Å, and lies 0.5 Å off the site.", "These energies put the crystal 20 meV per atom above its competing phases of other formulas, which is within the functional's error, so it is taken as level with them, which narrows the chemical potentials' range or fixes them.", "With the Fermi level less than 0.52 eV above the valence-band top its energy is below zero, so it would form until it had pushed the Fermi level back.", "The chemical potentials rest on energies at 0 K in r²SCAN, by our DFT code, of the elements, the host and any competing phases, each relaxed within its symmetry and searched for lower magnetic states in small cells. Those phases were picked from lists of known and predicted crystals by earlier calculations and learned potentials' estimates, so one may have been missed. Unmeasured cells that seem to be only the host with a little of the guest weren't counted."], "on HSE06": ["Our DFT code then relaxed the perfect cell and three of the defect's structures in HSE06, on the same lattice. The perfect cell's atoms moved by up to 0.01 Å, which gained 0.00 eV, and the defect's structures were given the same moves beforehand. The valence-band top and the gap of 1.66 eV are HSE06's by our DFT code for the crystal's own cell, whose atoms were relaxed likewise, but on a k-mesh and with its symmetry kept. That widened the gap by 0.01 eV.", "At each structure's end our DFT code searched for a lower electronic state, with the net spin free. The atoms were held in that search, so it can miss a state that is lower only once they have moved. For the states that count it found none more than 0.03 eV lower.", "With r²SCAN, VASP also relaxed the states that are stable or nearly so in a larger supercell, of 128 atoms whose images lie 16.2 Å apart, and corrected them likewise. That changed their energies by +0.02 eV at +1 and +0.02 eV at −1. In that cell they and the perfect crystal were last relaxed with four k-points in place of one, which by itself changed their energies by up to 0.01 eV. HSE06 wasn't run in that cell, and its energies at those charges are given the same changes. Any other charge takes the change of the nearest one that was repeated.", "As the Fermi level rises through the gap, the defect's charge goes from +1 to 0. (+1/0) is shallow: no deeper state of its electron was found, and a hydrogen-like model with a calculated band mass of 0.28 free-electron masses binds it by roughly 0.034 eV. No negative state was found to be stable in the gap (though the crossing (+1/−1) lies only 0.10 eV inside the conduction band).", "Counting from the valence-band top, the study from r²SCAN's energies, in HSE06's gap of 1.65 eV on r²SCAN's structure, has (+1/0) shallow, about 0.034 eV from the conduction-band bottom by a hydrogen-like model.", "At a charge of +1, it has 4 Al at 2.45 to 2.52 Å, where As had 4 Al at 2.46 to 2.49 Å.", "At a charge of −1 it can rearrange, but the best such structure that was found misses being stable by 0.24 eV where it comes nearest: it has 4 Al at 2.33 to 2.70 Å, where As had 4 Al at 2.46 to 2.49 Å, and lies 0.5 Å off the site.", "The defect's own relaxation in HSE06 gained 0.00 eV at +1, 0.00 eV at 0 and 0.01 eV at −1.", "A shallow level's depth isn't the hybrid's own, since the model takes the mass and permittivity that the study in r²SCAN used."], "on DD-RSH-CAM": ["Our DFT code then relaxed the perfect cell and three of the defect's structures in DD-RSH-CAM, on the same lattice. The perfect cell's atoms moved by up to 0.01 Å, which gained 0.00 eV, and the defect's structures were given the same moves beforehand. The valence-band top and the gap of 1.78 eV are DD-RSH-CAM's by our DFT code for the crystal's own cell, whose atoms were relaxed likewise, but on a k-mesh and with its symmetry kept. That hardly changed the gap. DD-RSH-CAM's share of exact exchange falls from 100% at short range to 12% at long range, which is the inverse of the crystal's electronic permittivity, and is half way between at 0.4 Å.", "At each structure's end our DFT code searched for a lower electronic state, with the net spin free. The atoms were held in that search, so it can miss a state that is lower only once they have moved. For the states that count it found none more than 0.03 eV lower.", "With r²SCAN, VASP also relaxed the states that are stable or nearly so in a larger supercell, of 128 atoms whose images lie 16.2 Å apart, and corrected them likewise. That changed their energies by +0.02 eV at +1 and +0.02 eV at −1. In that cell they and the perfect crystal were last relaxed with four k-points in place of one, which by itself changed their energies by up to 0.01 eV. DD-RSH-CAM wasn't run in that cell, and its energies at those charges are given the same changes. Any other charge takes the change of the nearest one that was repeated.", "As the Fermi level rises through the gap, the defect's charge goes from +1 to 0. (+1/0) is shallow: no deeper state of its electron was found, and a hydrogen-like model with a calculated band mass of 0.28 free-electron masses binds it by roughly 0.034 eV. No negative state was found to be stable in the gap (though the crossing (+1/−1) lies only 0.03 eV inside the conduction band).", "Counting from the valence-band top, the study from r²SCAN's energies, in HSE06's gap of 1.7 eV, has (+1/0) shallow, about 0.034 eV from the conduction-band bottom by a hydrogen-like model.", "At a charge of +1, it has 4 Al at 2.45 to 2.51 Å, where As had 4 Al at 2.46 to 2.49 Å.", "At a charge of −1 it can rearrange, but the best such structure that was found misses being stable by 0.09 eV where it comes nearest: it has 4 Al at 2.32 to 2.69 Å, where As had 4 Al at 2.46 to 2.49 Å, and lies 0.5 Å off the site.", "The defect's own relaxation in DD-RSH-CAM gained 0.00 eV at +1, 0.00 eV at 0 and 0.01 eV at −1.", "A shallow level's depth isn't the hybrid's own, since the model takes the mass and permittivity that the study in r²SCAN used."]}, "run_times": ["HSE06 single point, with a search for lower states, in our DFT code (64 atoms): 121 s on 8 vCPUs (AMD EPYC).", "HSE06 relaxation, with a search for lower states, in our DFT code, 4 runs (64 atoms): 130 to 555 s each on 8 vCPUs (AMD EPYC, Intel Xeon).", "HSE06 band edges of the host in our DFT code (16 atoms): 17 s on 16 vCPUs (AMD EPYC).", "HSE06 relaxation of the host's own cell in our DFT code (16 atoms): 30 s on 8 vCPUs (AMD EPYC).", "HSE06 band edges of the host in our DFT code (16 atoms): 30 s on 8 vCPUs (AMD EPYC).", "DD-RSH-CAM single point, with a search for lower states, in our DFT code (64 atoms): 166 s on 8 vCPUs (AMD EPYC).", "DD-RSH-CAM relaxation, with a search for lower states, in our DFT code, 4 runs (64 atoms): 114 to 1,359 s each on 8 vCPUs (AMD EPYC, Intel Xeon).", "DD-RSH-CAM band edges of the host in our DFT code (16 atoms): 21 s on 16 vCPUs (AMD EPYC).", "DD-RSH-CAM relaxation of the host's own cell in our DFT code (16 atoms): 45 s on 8 vCPUs (AMD EPYC).", "HSE06 single point of a reference in our DFT code, 2 runs (2 to 32 atoms): 28 to 44 s each on 8 vCPUs (AMD EPYC).", "r²SCAN single point, with a search for lower states, in our DFT code, 2 runs (64 atoms): 60 to 79 s each on 8 vCPUs (Intel Xeon).", "r²SCAN single point of a reference in our DFT code, 2 runs (2 to 32 atoms): 5 to 6 s each on 8 vCPUs (AMD EPYC)."]}